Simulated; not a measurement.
{"formula": "Rb2ZnP2Se6", "space_group": "P-1", "property": "electronic permittivity and Born charges", "method": {"name": "HSE06 perturbation theory, with the ions held, on the structure from r²SCAN+rVV10", "program": "dft", "known_error": "In our tests of HSE06 on 19 crystals without moments, the electronic permittivity was typically 2% from the measured one, and at worst 35% too low."}, "notes": ["The indices and the reflectance, at normal incidence, hold well below the gap and above the vibrations, and the polarisability is by Clausius and Mossotti's relation. A single permittivity is a mean over directions, and the single index and the reflectance follow from the mean electronic permittivity. The principal indices are listed lowest first, and the birefringence is their spread.", "Tensors have x along a and y in the plane of a and b, and a Born tensor is that of the atom at its site's listed position, with a row for each direction of the field. An element's sites are numbered in the structure's order.", "The structure's stability wasn't tested in HSE06.", "The remaining notes are on the crystal's structure and ground state.", "The gap in r²SCAN+rVV10 is typically 20 to 30% too narrow, by our tests."], "caution": "Some of these results are doubtful; see the notes after them.", "values": {"electronic_permittivity": 4.78, "refractive_index": 2.19, "principal_refractive_indices": [2.066, 2.137, 2.345], "birefringence": 0.279, "reflectance_below_the_gap": 0.139, "electronic_polarisability_Å3_per_formula_unit": 41.7, "electronic_permittivity_tensor": [[4.37, -0.09, -0.18], [-0.09, 4.55, -0.24], [-0.18, -0.24, 5.42]], "born_charges_e": [{"site": "Rb1", "mean": 1.31, "tensor": [[1.51, 0.03, 0.05], [0.01, 1.27, -0.01], [0.06, 0.05, 1.15]]}, {"site": "Rb2", "mean": 1.29, "tensor": [[1.34, 0.03, 0], [-0.04, 1.36, 0.09], [-0.02, 0.12, 1.17]]}, {"site": "Zn", "mean": 1.74, "tensor": [[1.1, 0.03, -0.19], [0.03, 1.32, -0.59], [0.02, -0.17, 2.82]]}, {"site": "P1", "mean": 1.7, "tensor": [[0.81, -0.38, -0.14], [-0.59, 2.05, -0.04], [-0.26, 0.14, 2.24]]}, {"site": "P2", "mean": 1.57, "tensor": [[1.74, 0.24, 0.05], [0.18, 0.76, -0.4], [0.09, -0.5, 2.2]]}, {"site": "Se1", "mean": -1.23, "tensor": [[-1.49, -0.15, -0.26], [-0.13, -0.93, 0.17], [-0.42, 0.13, -1.27]]}, {"site": "Se2", "mean": -1.38, "tensor": [[-1.19, 0.14, -0.19], [0.15, -1.2, 0.68], [-0.11, 0.57, -1.75]]}, {"site": "Se3", "mean": -1.2, "tensor": [[-1.07, -0.11, 0.16], [-0.02, -0.73, 0.07], [-0.08, -0.07, -1.79]]}, {"site": "Se4", "mean": -1.33, "tensor": [[-0.82, 0.21, 0.09], [0.34, -1.89, -0.52], [0.27, -0.79, -1.27]]}, {"site": "Se5", "mean": -1.2, "tensor": [[-0.7, 0.02, 0.06], [0, -1.01, 0.19], [0.04, 0.07, -1.89]]}, {"site": "Se6", "mean": -1.28, "tensor": [[-1.23, -0.04, 0.38], [0.07, -1.0, 0.35], [0.41, 0.44, -1.6]]}]}, "structure": {"cell": {"a": 7.59, "b": 7.443, "c": 12.711, "alpha": 105.68, "beta": 96.37, "gamma": 111.12}, "sites": [["Rb", "2i", 0.0888, 0.2364, 0.4076], ["Rb", "2i", 0.2035, 0.401, 0.1043], ["Zn", "2i", 0.4478, 0.0215, 0.7501], ["P", "2i", 0.3449, 0.8793, 0.9704], ["P", "2i", 0.4138, 0.829, 0.4592], ["Se", "2i", 0.1247, 0.7453, 0.3662], ["Se", "2i", 0.2074, 0.0103, 0.8663], ["Se", "2i", 0.2389, 0.8974, 0.1267], ["Se", "2i", 0.3244, 0.5832, 0.8806], ["Se", "2i", 0.4194, 0.7101, 0.6007], ["Se", "2i", 0.4062, 0.2553, 0.6539]], "relaxed_in": "r²SCAN+rVV10", "starting_structure": "a calculated one from the Materials Cloud three-dimensional crystals database, as copied in the data set Massive Atomic Diversity"}, "ground_state": {"method": "r²SCAN+rVV10", "program": "dft", "energy_above_hull_meV_per_atom": 0, "magnetic_order": "none"}, "notes_on_the_results": {"notes": ["Those differ slightly, which adds to the error of any difference between the runs, and can by itself fail a check.", "The field's k-mesh was a little too coarse. So HSE06's response is corrected by two thirds of the change that r²SCAN shows from that mesh to a converged one, since HSE06's electronic permittivity changed by about that share in our tests. Uncorrected, the mean electronic permittivity is 4.69."]}, "run_times": {"this_property": ["HSE06 single point (22 atoms, 12 k-points): 62 s on 16 vCPUs (Intel Xeon).", "HSE06 DFPT permittivity and Born charges with their ground state (22 atoms, 12 k-points): 40 min on 32 vCPUs (Intel Xeon).", "r²SCAN DFPT permittivity and Born charges with their ground state (22 atoms, 12 k-points): 4.8 min on 16 vCPUs (Intel Xeon).", "r²SCAN DFPT permittivity and Born charges with their ground state (22 atoms, 32 k-points, further k-points of its own for the field's response): 93 s on 16 vCPUs (Intel Xeon).", "Together these used 23 vCPU-hours."]}}